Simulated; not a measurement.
{"formula": "EuTiO3", "space_group": "Pm-3m", "property": "the elastic constants, and the bulk, shear and Young's moduli, in a hybrid", "method": {"name": "small strains in a hybrid, starting from the crystal as relaxed in r²SCANh", "program": "dft", "run_in": "r²SCANh", "as_run": ["The DFT code strained the relaxed crystal in r²SCANh. Its stresses aren't corrected for its coarse k-mesh, since r²SCAN may not hold this insulator's state."], "in_general": "The crystal is strained slightly along each independent direction, in the hybrid that relaxed it and its own magnetic order. Each cell's atoms are relaxed on a coarse k-mesh, and r²SCAN's change of stress on a fine one corrects for that, except in a magnetic or correlated insulator, or where a strain nearly closes r²SCAN's gap. The moduli are Hill's means at 0 K. The DFT code relaxes the crystal and each strained cell's atoms, and gives the stresses. Our own scripts combine them and fit the constants."}, "notes": ["The DFT code strained the relaxed crystal in r²SCANh. Its stresses aren't corrected for its coarse k-mesh, since r²SCAN may not hold this insulator's state."], "structure": {"cell": {"a": 3.891}, "sites": [["Eu", "1a", 0, 0, 0], ["Ti", "1b", 0.5, 0.5, 0.5], ["O", "3c", 0, 0.5, 0.5]], "relaxed_in": "r²SCANh", "starting_structure": "a measured one from the Crystallography Open Database"}, "values": {"bulk_modulus_in_GPa": 201, "shear_modulus_in_GPa": 122, "Young's_modulus_in_GPa": 303}, "notes_on_the_results": {"notes": ["Elastic constants in GPa (atoms relaxed under strains of about 1%): C₁₁ = 373, C₁₂ = 115, C₄₄ = 117.", "A polycrystal, by Hill's mean: bulk modulus 201 GPa, shear modulus 122 GPa, Young's modulus 303 GPa, Poisson's ratio 0.25."]}, "run_times": {"this_calculation": ["r²SCANh relaxation in a fixed cell for the elastic constants, 3 runs (10 atoms, 5×5×5 k-mesh, spin-polarised, 1 step): 18 to 28 s each on 16 vCPUs (AMD EPYC), summing to 72 s."]}}